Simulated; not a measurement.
{"formula": "BaPt5", "space_group": "P6/mmm", "property": "surface energy and work function", "of": {"face": "(1 0 -1 0)", "termination": "half a plane of BaPt, with Pt at 1.61 Å beneath it as cut"}, "method": {"name": "r²SCAN on a slab", "program": "dft", "known_error": "In our r²SCAN tests, work functions were 0.2 eV too low on average and up to 0.7 (37 faces of 16 crystals), and five elements' mean surface energies within 21% of measurement; compounds' are untested."}, "notes": ["The surface stress is rough: in our test on one face of a metal, it went from 0.8 to 1.9 N/m with the mesh and the thickness.", "The cut leaves half of one plane on each side, and a face that ends in a whole plane can have very different values.", "The cut breaks 37.4 Ba–Pt (3.22 to 3.53 Å) and 20.8 Pt–Pt (2.69 to 3.22 Å) bonds per nm², for the two new faces together.", "The slab is bare and stoichiometric. A learned potential (PET-OMat) chose its cut and starting positions, from which r²SCAN relaxed it. A reconstruction may have been missed, and no other thickness was tried.", "The values leave out spin–orbit coupling."], "values": {"surface_energy_J_per_m2": 1.48, "work_function_eV": 3.0, "tensile_surface_stress_averaged_over_directions_N_per_m": 1.7, "outer_atoms_move_out_from_slab_middle_A": {"Pt": -0.22, "Ba": -0.2}}, "structure": {"cell": {"a": 5.572, "c": 4.323}, "sites": [["Ba", "1a", 0, 0, 0], ["Pt", "2c", "1/3", "2/3", 0], ["Pt", "3g", 0.5, 0, 0.5]], "relaxed_in": "r²SCAN", "starting_structure": "a calculated one from the Materials Project", "slab": {"atoms": 36, "thickness_A": 14.5, "surface_cell": {"a": 7.05, "b": 7.05, "gamma": 75.6}}}, "ground_state": {"method": "r²SCAN", "program": "dft", "energy_above_hull_meV_per_atom": 0, "magnetic_order": "none"}, "notes_on_the_results": {"notes": ["Another cut of this face gives 1.46 J/m², as the mean of its two sides."]}, "run_times": {"this_property": ["The learned potential PET-OMat, first guess at the structure, which DFT may not use (6 atoms): 7 s on 4 vCPUs (Intel Xeon).", "The learned potential PET-OMat, screening and relaxations of candidate slabs, 3 runs (at most 112 atoms): from 31 s (1 face) to 3.7 min (12 faces) on 16 vCPUs, summing to 5.2 min.", "r²SCAN relaxation in a fixed cell (18 atoms, 63 k-points, cell with vacuum, 6 steps): 3.9 min on 4 vCPUs (AMD EPYC 7R43).", "r²SCAN relaxation in a fixed cell (36 atoms, 36 k-points, cell with vacuum, 5 steps): 5 s on one H100 GPU.", "r²SCAN relaxation in a fixed cell, 5 runs (cell with vacuum): from 22 s (24 atoms, 49 k-points, 4 steps) to 5.0 min (60 atoms, 24 k-points, 6 steps) on 16 vCPUs (AMD EPYC), summing to 13 min.", "r²SCAN single point, 5 runs: from 10 s (6 atoms, 1,500 k-points) to 95 s (12 atoms, 896 k-points) on 4 vCPUs, summing to 4.2 min.", "r²SCAN single point, 8 runs: from 21 s (24 atoms, 100 k-points, cell with vacuum) to 4.8 min (60 atoms, 48 k-points, cell with vacuum) on 16 vCPUs (AMD EPYC), summing to 15 min.", "Together these used 9.5 vCPU-hours and 5 s of an H100.", "These runs were for 7 cuts of its faces together."]}}